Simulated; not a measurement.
{"formula": "Ag3SI", "space_group": "R3", "property": "phonon spectrum", "method": {"name": "harmonic phonons by finite displacements in r²SCAN", "program": "Our DFT code for the forces and phonopy 4.13 for the interpolation, with our own scripts for the force constants and sums", "known_error": "In our tests of r²SCAN, 11 of 136 crystals with a measured structure had an imaginary mode, and in 7 crystals whose lowest mode was at 20i to 73i cm⁻¹, VASP's lay within 9 cm⁻¹ of it."}, "notes": ["The LO–TO splitting is from Born charges and ε∞ found by perturbation theory in our DFT code with r²SCAN.", "The optical frequencies at Γ are without the shift of the longitudinal modes.", "The zone's boundary is listed only where a wave doubles the cell.", "A negative frequency is an imaginary one.", "Wavevectors q are in the reciprocal axes of the conventional cell.", "The values leave out spin–orbit coupling.", "The remaining notes are on the crystal's structure and ground state.", "A real form can lie above another if it is made at high pressure or temperature. DFT can also misrank two forms, as r²SCAN puts rutile above anatase, and hcp Co above bcc.", "r²SCAN puts Cu's and Ag's filled d levels too high, so such a compound's gap is typically 0.6 to 1.1 eV too narrow, and can close.", "With spin–orbit coupling a gap in r²SCAN is usually too narrow, so it needn't be nearer the real one than the gap without."], "caution": "Some of these results are doubtful; see the notes after them.", "values": {"has_imaginary_modes": null, "highest_frequency_cm-1": 263, "optical_frequencies_at_gamma_cm-1": [34, 34, 49, 56, 56, 64, 69, 79, 79, 247, 249, 249], "highest_longitudinal_frequency_at_gamma_cm-1": 262, "frequencies_at_zone_boundary_cm-1": {"q = (0, 1/2, 1)": [-7, 22, 29, 31, 40, 48, 55, 70, 74, 82, 101, 126, 227, 237, 251], "q = (0, 0, 3/2)": [5, 5, 30, 42, 42, 52, 81, 87, 87, 98, 98, 132, 236, 239, 239], "q = (1/2, 0, 1/2)": [18, 26, 31, 36, 41, 51, 53, 61, 76, 84, 90, 117, 241, 248, 255]}, "dispersion_cm-1": {"(ζ, 0, 0)": {"ζ = 0": [0, 0, 0, 34, 35, 49, 56, 56, 64, 69, 79, 97, 247, 249, 262], "ζ = 3/8*": [21, 25, 30, 33, 39, 52, 57, 64, 72, 84, 90, 97, 236, 249, 262], "ζ = 3/4*": [10, 22, 32, 37, 41, 51, 69, 74, 80, 84, 94, 121, 229, 242, 254], "ζ = 9/8*": [9, 20, 35, 37, 40, 50, 72, 76, 80, 87, 98, 120, 229, 241, 253], "ζ = 3/2": [-7, 22, 29, 31, 40, 48, 55, 70, 74, 82, 101, 126, 227, 237, 251]}, "(ζ, ζ, 0)": {"ζ = 0": [0, 0, 0, 34, 35, 49, 56, 56, 64, 69, 79, 97, 247, 249, 262], "ζ = 1/6*": [18, 21, 29, 34, 38, 48, 56, 63, 72, 79, 87, 95, 239, 250, 262], "ζ = 1/4*": [21, 25, 27, 33, 40, 51, 58, 67, 77, 83, 89, 102, 234, 248, 260], "ζ = 1/3*": [16, 25, 28, 33, 41, 50, 57, 70, 79, 84, 91, 115, 229, 245, 256], "ζ = 1/2": [-7, 22, 29, 31, 40, 48, 55, 70, 74, 82, 101, 126, 227, 237, 251]}, "(0, 0, ζ)": {"ζ = 0": [0, 0, 0, 34, 34, 51, 56, 56, 69, 79, 79, 85, 249, 249, 260], "ζ = 3/8*": [14, 15, 29, 33, 39, 50, 53, 68, 73, 78, 82, 85, 238, 255, 256], "ζ = 3/4": [16, 22, 33, 39, 40, 49, 65, 74, 76, 86, 89, 104, 230, 246, 256], "ζ = 9/8*": [8, 16, 33, 40, 41, 49, 77, 82, 83, 89, 100, 124, 230, 239, 250], "ζ = 3/2": [5, 5, 30, 42, 42, 52, 81, 87, 87, 98, 98, 132, 236, 239, 239]}}, "density_of_states": {"bin_width_cm-1": 20, "percent_of_modes": [7, 23, 14, 15, 15, 4, 2, 0, 0, 0, 0, 8, 12, 1], "percent_imaginary": 0.1}, "mean_frequency_cm-1": null, "zero_point_energy_meV_per_atom": null, "vibrational_entropy_J_per_K_mol_atoms": null, "isochoric_heat_capacity_J_per_K_mol_atoms": null}, "structure": {"cell": {"a": 6.919, "c": 8.551}, "sites": [["Ag", "9b", 0.0536, 0.4614, 0], ["S", "3a", 0, 0, 0.5562], ["I", "3a", 0, 0, 0.0146]], "relaxed_in": "r²SCAN", "starting_structure": "a measured one from the Crystallography Open Database"}, "ground_state": {"method": "r²SCAN", "program": "our DFT code", "energy_above_hull_meV_per_atom": 31, "magnetic_order": "none"}, "notes_on_the_results": {"notes": ["The force constants are from frozen waves at 6 distinct wavevectors, on a superlattice that is at least 13 Å across. One more wave was calculated, where the interpolation was imaginary.", "It isn't settled whether any mode is imaginary. The lowest calculated mode is 7i cm⁻¹ at q = (0, 1/2, 1). That mode's stiffness is within the calculation's noise of zero. It has 94% of its kinetic energy on Ag. Ag moves furthest.", "The sums over the modes don't count as values, since they need every mode to be real, which is in doubt. With every imaginary mode, which is 0.1% of all, taken as a real one of the same size, the sums over the zone give a mean frequency of 95 cm⁻¹, a zero-point energy of 17.6 meV per atom, and at 298 K an entropy of 53.5 and a heat capacity of 24.2 J/(K·mol of atoms). The lowest gap in the spectrum runs from 132 to 224 cm⁻¹.", "The dispersion's lines are in the reciprocal axes of the conventional cell, and run from Γ up to the wave that doubles the primitive cell. A point with * is interpolated, which is least sure for the lowest branches, and can make a real mode imaginary. At ζ = 0 the longitudinal modes have their shift for that direction. Here the interpolation may well make the lowest modes too soft.", "The remaining notes are on the crystal's structure and ground state.", "Another structure of this formula, one from the Materials Project in space group P2_1, lies 10 meV per atom below the crystal."]}, "run_times": {"this_property": ["Our DFT code, r²SCAN single point, 47 runs: from 15 s (5 atoms, 256 k-points) to 63 s (10 atoms, 128 k-points) on 4 vCPUs, summing to 32 min.", "Our DFT code, r²SCAN single point, 35 runs: from 20 s (20 atoms, 64 k-points) to 93 s (40 atoms, 32 k-points) on 16 vCPUs (AMD EPYC), summing to 28 min.", "Our DFT code, r²SCAN DFPT permittivity and Born charges with their ground state (5 atoms, 196 k-points, further k-points of its own for the field's response): 30 s on 16 vCPUs (AMD EPYC).", "phonopy, phonon spectrum and thermal properties from given force constants (5 atoms): 2 s on 4 vCPUs (AMD EPYC).", "phonopy, phonon density of states from given force constants (5 atoms): 2 s on 4 vCPUs (AMD EPYC).", "phonopy, phonon dispersion from given force constants (5 atoms): 2 s on 4 vCPUs (AMD EPYC).", "Together these used 9.8 vCPU-hours."]}}